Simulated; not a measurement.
{"formula": "C4H6CuO5", "space_group": "Pmn2_1", "property": "band gap", "method": {"name": "HSE06, without phonons or spin–orbit coupling", "program": "dft", "known_error": "In our tests on nine magnetic oxides of copper, HSE06's gap was always wider than the measured one, by 1.4 eV on average."}, "notes": ["The least direct gap is taken within one spin.", "HSE06's band edges were sought on its k-mesh, at points where the ground state's bands lie at or near their edges, and where its own levels pointed to a narrower gap. So a place that symmetry doesn't fix is usually taken from those bands, and is only rough.", "Excitations within a partly filled d shell can absorb light far below this gap.", "Coordinates of k are in the reciprocal axes of the conventional cell.", "The remaining notes are on the crystal's structure and ground state.", "r²SCAN binds monovalent Cu in oxides too weakly against divalent Cu and the metal, by about 0.1 eV for each Cu atom in our test against measurement. So it makes Cu₂O unstable against CuO and Cu, though the real one is stable.", "r²SCAN+rVV10 can choose the wrong magnetic order, or give one to a crystal that really has none."], "caution": "The crystal's structure or ground state is in some doubt; see the notes after the results.", "structure": {"cell": {"a": 7.031, "b": 6.029, "c": 6.579}, "sites": [["Cu", "2a", 0, 0.0851, 0], ["H", "2a", 0, 0.4732, 0.5446], ["H", "2a", 0, 0.5861, 0.0872], ["H", "4b", 0.1103, 0.8575, 0.7054], ["H", "4b", 0.1264, 0.3275, 0.3547], ["C", "2a", 0, 0.427, 0.3843], ["C", "2a", 0, 0.631, 0.2492], ["C", "4b", 0.1769, 0.7748, 0.275], ["O", "2a", 0, 0.8006, 0.7784], ["O", "4b", 0.1958, 0.9478, 0.1667], ["O", "4b", 0.2005, 0.2842, 0.9028]], "relaxed_in": "r²SCAN+rVV10", "starting_structure": "a measured one from the Crystallography Open Database"}, "values": {"band_gap_eV": 4.06, "gap_type": "between opposite spins", "valence_top_at": "zone-boundary point k = (0, 0.5, 0)", "conduction_bottom_at": "near k = (0.4, 0.5, 0.01)", "least_direct_gap_eV": 4.39, "least_direct_gap_at": "zone-boundary point k = (0.5, 0, 0.5)", "sizes_of_the_largest_moments_within_atomic_spheres_μB": {"Cu": 0.77}}, "ground_state": {"method": "r²SCAN+rVV10", "program": "dft", "energy_above_hull_meV_per_atom": 114, "band_gap_eV": 1.61, "magnetic_order": "ferromagnetic", "kind_of_order_is_decided_in_this_method": false}, "notes_on_the_results": {"notes": ["The valence top is in the majority spin, and the conduction bottom in the other.", "The remaining notes are on the crystal's structure and ground state.", "Its volume ends 5% smaller than in the measured structure from which it began. The calculation leaves out thermal and zero-point expansion.", "The magnetic order is undecided, since the lowest states are too close to rank with confidence."]}, "run_times": {"this_property": ["HSE06 single point with band energies (32 atoms, 36 k-points, bands at 9 k-points, spin-polarised): 98 s on 16 vCPUs (AMD EPYC)."]}}